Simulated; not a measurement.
{"material": "amorphous Si₃₈Al₃₃Hf₂₉ oxide", "nominal_atomic_percent": {"Al": 11.64, "Hf": 10.23, "O": 64.73, "Si": 13.4}, "how_its_cells_were_made": "The learned potential PET-MAD-S 1.6 cooled 6 melts of about 101 atoms (starting temperature 3800 to 4500 K) at 84 to 98 K/ps, with its pressure corrected to DFT's, to 45% of their starting temperature, and then to 300 K in a few ps. VASP, in r²SCAN+rVV10 without spin, then relaxed each glass's atoms and volume at 0 K. Springs kept the hot anions from pairing. So fast a quench leaves more disorder than a real glass has, and the composition may really crystallise or unmix.", "cell": "Number 5 of 6. One cell's values scatter about the glass's.", "atoms_in_the_cell": {"Al": 12, "Hf": 10, "O": 66, "Si": 14}, "structure": {"method": "A learned potential's quench, last relaxed in r²SCAN+rVV10 by our DFT code.", "cubic_cell_side_angstrom": 10.859, "positions_angstrom": {"Al": [[0.1, 9.56, 4.05], [0.63, 1.69, 9.68], [7.88, 9.87, 3.19], [9.43, 1.3, 4.35], [0.65, 4.39, 9.64], [3.39, 3.05, 10.57], [7.39, 5.9, 10.11], [7.44, 0.3, 9.11], [4.6, 2.95, 7.58], [2.71, 9.97, 2.93], [6.47, 6.23, 3.97], [3.57, 0.25, 6.77]], "Hf": [[5.63, 8.24, 9.57], [2.77, 2.5, 4.29], [2.05, 4.8, 6.41], [4.98, 4.15, 2.3], [0.61, 7.27, 10.32], [3.95, 5.71, 9.64], [5.59, 0.74, 4.07], [6.77, 9.51, 6.52], [1.92, 8.21, 5.76], [7.19, 1.6, 0.8]], "O": [[2.71, 6.72, 2.26], [1.33, 3.65, 5.06], [10.15, 1.81, 2.86], [0.71, 5.22, 2.78], [3.79, 4.5, 0.62], [8.53, 8.69, 6.33], [7.77, 1.75, 4.99], [7.68, 0.55, 7.31], [8.21, 10.46, 10.62], [1.82, 8.84, 3.92], [3.7, 7.69, 8.8], [2.07, 6.19, 4.87], [4.05, 1.24, 8.19], [0.73, 0.81, 8.14], [10.12, 6.93, 8.94], [1.51, 8.94, 9.73], [10.78, 5.19, 0.2], [10.43, 7.93, 4.59], [3.22, 4.42, 3.37], [8.29, 3.09, 1.44], [3.89, 9.01, 2.11], [0.99, 10.63, 2.67], [8.26, 8.82, 1.89], [9.37, 10.4, 3.95], [5.25, 6.58, 2.68], [6.14, 2.69, 6.91], [2.74, 9.65, 7.37], [9.09, 5.55, 2.21], [8.01, 1.98, 9.66], [3.68, 0.37, 3.68], [3.48, 1.35, 10.81], [10.44, 1.45, 5.74], [7.89, 7.11, 4.34], [4.87, 2.64, 3.83], [1.8, 3.07, 9.83], [8.68, 2.98, 7.32], [1.88, 5.84, 9.69], [6.66, 9.77, 4.45], [4.32, 7.16, 0.26], [6.86, 4.62, 3.2], [3.83, 5.76, 7.31], [7.76, 7.66, 10.31], [6.62, 9.68, 8.58], [1.09, 6.98, 7.09], [10.3, 3.02, 9.44], [5.11, 0.1, 6.0], [4.02, 9.93, 9.62], [1.88, 2.17, 2.53], [5.88, 6.2, 9.28], [8.33, 4.71, 9.3], [2.23, 1.03, 5.91], [7.01, 0.48, 2.51], [4.31, 3.71, 9.14], [6.87, 5.2, 0.77], [9.47, 6.24, 6.37], [5.94, 0.89, 10.01], [5.83, 7.81, 7.18], [0.42, 1.14, 0.45], [0.39, 4.76, 7.81], [0.59, 9.95, 5.87], [5.6, 2.62, 1.24], [10.84, 7.39, 1.32], [3.85, 7.93, 5.68], [5.53, 5.88, 5.35], [3.45, 3.33, 6.36], [6.06, 9.19, 0.41]], "Si": [[2.16, 5.65, 3.33], [4.77, 6.8, 6.41], [0.59, 1.29, 2.05], [8.77, 3.22, 8.92], [7.87, 4.57, 1.88], [2.85, 9.04, 8.88], [10.56, 6.26, 7.54], [9.07, 7.5, 5.37], [10.57, 5.83, 1.69], [4.12, 7.45, 1.85], [4.39, 0.65, 9.72], [0.7, 0.62, 6.51], [7.57, 2.05, 6.6], [7.67, 9.03, 0.42]]}}, "density": {"method": "The volume that VASP's r²SCAN+rVV10 gave after the learned potential's quench.", "known_error": "It was 4% from the measured density (root mean square) in 45 oxide glasses and dense films.", "g_per_cm3": 4.61}, "thermal_conductivity": {"method": "Calculated by the harmonic theory of Allen and Feldman, in r²SCAN+rVV10 without spin, by our plane-wave PAW DFT code. That relaxed the cell's atoms again at its volume, to 0.003 eV/Å, and found its force constants by perturbation theory, at 500 eV and Γ. They were interpolated to 4×4×4 wavevectors, with the long-ranged forces of the Born charges. A mode's diffusivity sums its couplings to the others by the heat flux, and we gave that sum's delta function a Gaussian's standard deviation of 1.4 meV, which is four spacings of the lower half of the modes. The modes have Bose–Einstein statistics, and the structure is frozen at every temperature. Anharmonicity, the long free paths of sound waves, any electrons' heat and a film's interfaces are left out.", "known_error": "It usually reads low, and it failed its check on films. For about 55 bulk oxide glasses at room temperature, it gave a median 0.8 of the measured value, and 0.65 to 1.1 for eight in ten. About a quarter of those were measured as diffusivities, which we multiplied by our own heat capacities. For 19 oxide and nitride films the median was 0.8 too, but that range was 0.5 to 1.6, and it predicted the changes between one laboratory's films no better than assuming none. In–Zn and In–Ga–Zn oxides read 0.45 to 0.75, and no oxide of Hf or Zr could be checked. Other temperatures are nearly unchecked, and the cold values can be much lower still, as Si₃N₄'s was at 100 K.", "at_300_k_w_per_m_k": 0.756, "along_x_y_and_z_at_300_k_w_per_m_k": [0.778, 0.732, 0.76], "by_temperature_w_per_m_k": {"100 K": 0.344, "150 K": 0.496, "200 K": 0.609, "250 K": 0.693, "300 K": 0.756, "400 K": 0.841, "500 K": 0.893, "600 K": 0.925}}, "dielectric_response": {"method": "Perturbation theory in r²SCAN+rVV10 by our DFT code, on a shifted 2×2×2 mesh, with the ions' part from the harmonic modes at Γ. One soft mode can dominate that part in a cell.", "known_error": "These weren't themselves checked against measurements. In 356 oxide cells both constants were a median 2% above those of a method in VASP, whose static constant erred by about 25% against measured oxides. That one was 1.6 to 1.8 times too high for five of nine films with much La or Zr, and only 0.4 to 0.6 of the four highest measured constants, those of Nb₂O₅, SrTa₂O₆, LaLuO₃ and a bismuth borate.", "electronic_dielectric_constant": 2.93, "static_dielectric_constant": 7.64, "mean_born_charges_e": {"Al": 2.81, "Hf": 4.44, "O": -1.88, "Si": 3.29}}, "run_times": ["r²SCAN+rVV10 relaxation, perturbation theory with a field and Allen–Feldman sums in our DFT code (102 atoms): 671 s on 16 vCPUs (AMD EPYC)."]}